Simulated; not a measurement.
{"formula": "Pd8AlSe2", "space_group": "C2/m", "property": "Bader charges", "method": {"name": "r²SCAN, with Bader's analysis of the density", "program": "our DFT code", "known_error": "In our tests on over 100 crystals, our DFT code's and VASP's mean charges of an element differed by 0.01 e in the median, and by about 0.3 e at most, in perchlorates, where our DFT code's match a calculation with all the electrons."}, "notes": ["Sites are numbered by element in the order of the structure's list, and are given only where an element's atoms differ by 0.05 e or more.", "A Bader charge is not an oxidation state: in a salt it's usually smaller, and in an alloy it also counts how the atoms share the space.", "Our own script averages the atoms' charges, and gives any maximum of the density on a bond between two like atoms of a non-metal or metalloid to those atoms.", "Electrons between the atoms, as in an electride, count as an atom's unless the density has a maximum there."], "caution": "The crystal's structure or ground state is in some doubt; see the notes after the results.", "values": {"mean_charges_e": {"Pd": -0.21, "Al": 1.97, "Se": -0.14}, "charges_of_unlike_sites_e": {"Pd1": -0.19, "Pd2": -0.18, "Pd3": 0.02, "Pd4": -0.5}, "mean_basin_volumes_Å3": {"Pd": 16.7, "Al": 6.0, "Se": 16.0}}, "structure": {"cell": {"a": 14.287, "b": 4.131, "c": 6.371, "beta": 114.08}, "sites": [["Pd", "4i", 0.0894, 0, 0.452], ["Pd", "4i", 0.1738, 0, 0.9608], ["Pd", "4i", 0.3232, 0, 0.722], ["Pd", "4i", 0.468, 0, 0.1912], ["Al", "2a", 0, 0, 0], ["Se", "4i", 0.3268, 0, 0.3272]], "relaxed_in": "r²SCAN", "starting_structure": "a calculated one from the Alexandria database"}, "ground_state": {"method": "r²SCAN", "program": "our DFT code", "energy_above_hull_meV_per_atom": 52, "magnetic_order": "none"}, "notes_on_the_results": {"notes": ["The remaining notes are on the crystal's structure and ground state.", "Started from a learned potential's guess instead, DFT relaxes the crystal into another form, with space group C2/m and 15.76 Å³ per atom, which is 11 meV per atom lower, and which the energy above the hull doesn't count."]}, "run_times": {"this_property": ["Our DFT code, r²SCAN single point with Bader charges (11 atoms, 512 k-points): 14 s on 16 vCPUs (AMD EPYC)."]}}